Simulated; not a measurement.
{"formula": "Al4VO7", "space_group": "Cmcm", "property": "refractive index and optical absorption", "method": {"name": "r²SCAN+U by independent particles, moved to HSE06's gap, without excitons, local fields, phonons or spin–orbit coupling", "program": "dft", "known_error": "We have no test on magnets, and in our tests on 54 other crystals with direct gaps over 1.2 eV, it missed the refractive index measured below the gap by 3% on average."}, "notes": ["In a magnet one shift for all transitions is crude, and those within an ion's own shell, which colour many such crystals, are missing.", "HSE06 can hold up moments and open a false gap in a compound that is really a metal, as many with one d electron or a mixed valence are.", "The onsets share the error of HSE06's gap. In our tests on seven magnetic oxides of Ti or V, HSE06's gap was 0.9 to 2.2 eV wider than the measured one.", "The remaining notes are on the crystal's structure and ground state.", "In our tests on oxides, the gap in r²SCAN with a U missed measured ones by 0.5 eV on average, and was about as often too wide as too narrow.", "r²SCAN+U can choose the wrong magnetic order, or give one to a crystal that really has none."], "caution": "The crystal's structure or ground state is in some doubt; see the notes after the results.", "values": {"refractive_index_at_long_wavelengths": 1.68, "electronic_permittivity": 2.81, "refractive_index_at_589_nm": 1.7, "refractive_index_at_589_nm_by_polarisation": {"along a": 1.7, "along b": 1.69, "along c": 1.7}, "birefringence_at_long_wavelengths": 0.014, "birefringence_at_589_nm": 0.018, "abbe_number": null, "onset_of_direct_absorption_at_1_per_μm_eV": 3.38, "onset_above_band_gap_eV": 0.92, "onset_of_direct_absorption_at_10_per_μm_eV": 6.74, "direct_absorption_at_589_nm_per_μm": 0, "efficiency_of_an_ideal_solar_cell_0.5_μm_thick_by_direct_absorption_percent": 2.7}, "structure": {"cell": {"a": 12.802, "b": 7.168, "c": 5.991}, "sites": [["Al", "8e", 0.1948, 0, 0], ["Al", "8g", 0.1126, 0.3424, 0.25], ["V", "4c", 0, 0.771, 0.25], ["O", "4c", 0, 0.4787, 0.25], ["O", "8g", 0.2294, 0.4812, 0.25], ["O", "16h", 0.1168, 0.199, 0.0134]], "relaxed_in": "r²SCAN+U (U = 1 eV on V)", "starting_structure": "a calculated one from the Alexandria database"}, "ground_state": {"method": "r²SCAN+U", "program": "dft", "energy_above_hull_meV_per_atom": 103, "magnetic_order": "antiferromagnetic"}, "notes_on_the_results": {"notes": ["Every transition is moved up by 0.90 eV, which makes the least direct gap 2.61 eV, as in HSE06. The band gap in HSE06 is 2.46 eV, and without phonons nothing is absorbed between the two.", "The transition across r²SCAN+U's least direct gap, at Γ, is weak: its Kane energy 2|p|²/m is 0.02 eV, as a mean over polarisations (0.00 along a, 0.02 along b and 0.05 along c). That is summed over the 2 transitions within about 0.03 eV of the lowest. No transition at that point up to 3.0 eV higher has a mean Kane energy of 1 eV.", "Direct absorption that is under 1 per μm, but can still matter in a thick piece, begins at the least direct gap of 2.61 eV.", "Some polarisation reaches 1 per μm at 3.30 eV, and each has done so by 4.36 eV. But they don't all reach it at once until 5.73 eV. By axis, it is first reached at 3.30 eV along a, 4.36 eV along b and 3.35 eV along c.", "Up to 10 eV, the mean ε₂, smoothed, has peaks of 0.15 at 3.6 eV, 1.4 at 7.9 eV and 2.5 at 9.2 eV.", "The mean index rises by 0.0187 from 656 to 486 nm, for an Abbe number of 37.3, which doesn't count, since the crystal absorbs at or near those wavelengths.", "Sunlight (AM1.5G) offers 6.8 mA/cm² above the band gap of 2.46 eV, of which a film 500 nm thick on a mirror, with no reflection at its front, absorbs 1.4 by direct transitions. With only the radiative loss of a perfect absorber with that gap, a film's efficiency would be 2.7%.", "The remaining notes are on the crystal's structure and ground state.", "The lowest calculated mixture of competing phases rests on the fitted energy of V, with which that metal's compounds are usually off by 0.1 eV for each of its atoms, and seldom by over 0.3. Alloys and other metal-rich compounds of V are left out in r²SCAN+U, and one of them might lower the mixture."]}, "run_times": {"this_property": ["HSE06 single point with band energies (24 atoms, 36 k-points, bands at 4 k-points, spin-polarised): 85 s on 16 vCPUs (AMD EPYC).", "r²SCAN+U single point with independent-particle optics, 2 runs (24 atoms, 160 k-points, spin-polarised): 39 s (1 k-point for the optics, 43 empty bands) and 7.8 min (74 empty bands) on 16 vCPUs (AMD EPYC).", "Together these used 2.6 vCPU-hours."]}}